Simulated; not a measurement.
{"formula": "Na6CdCl8", "space_group": "Fm-3m", "property": "point defect", "of": {"defect": "interstitial Cd"}, "method": {"name": "HSE06 supercell at one k-point, with the atoms held where r²SCAN left them after a search in PBEsol, and corrected for its size", "program": "VASP 6.6.1, with our DFT code for the band gap and the permittivities, and pydefect 0.10.1 for the correction"}, "notes": ["Charges from +2 to 0 were calculated, in a supercell of 60 atoms whose images lie 11.2 Å apart. There, at one mean-value k-point, away from Γ, VASP relaxed seven defect structures with PBEsol, and then, with r²SCAN, the best at each charge that the defect held. A relaxation stops, often at its first step in the second functional, once it is predicted to gain under 4 meV more in the first or 8 meV in the second, and that gain is counted. One that runs out of steps may have up to 50 meV left. The size correction (after Kumagai and Oba) uses a static permittivity of 5.4.", "Each charge's spin was chosen at a k-point that splits degenerate levels, and in PBEsol unless another came close there, so a higher one may be the true one. Only its likeliest places were calculated, so a lower one may have been missed. Only the nearest neighbours are listed, so longer bonds may be left out.", "The remaining notes are on the crystal's structure and ground state.", "The gap of a halide in r²SCAN is typically 25 to 35% too narrow, by our tests."], "caution": "Some of these results are doubtful; see the notes after them.", "values": {"host_band_gap_eV": 5.6, "stable_charges": [2, 1, 0], "further_charges_may_be_stable": true, "transition_levels": [{"charges": "+2/+1", "above_valence_band_eV": 3.48, "below_conduction_band_eV": 2.12}, {"charges": "+1/0", "above_valence_band_eV": 3.66, "below_conduction_band_eV": 1.94}]}, "structure": {"cell": {"a": 11.217}, "sites": [["Na", "24d", 0, 0.25, 0.25], ["Cd", "4a", 0, 0, 0], ["Cl", "8c", 0.25, 0.25, 0.25], ["Cl", "24e", 0.2361, 0, 0]], "relaxed_in": "r²SCAN", "starting_structure": "a calculated one from the Materials Project"}, "ground_state": {"method": "r²SCAN", "program": "our DFT code", "energy_above_hull_meV_per_atom": 0, "magnetic_order": "none"}, "notes_on_the_results": {"notes": ["VASP then ran HSE06 on three of the defect's structures and on the perfect cell, with the atoms held. Those are the states that were stable in r²SCAN or might become so, and the hybrid hasn't tested any other charge. The valence-band top is the perfect cell's highest level, moved by r²SCAN's step from its k-point to the true top, and the gap of 5.6 eV is HSE06's by our DFT code.", "As the Fermi level rises through the gap, the defect's charge goes from +2 to +1, then 0. (+2/+1) lies 3.48 eV above the valence-band top and 2.12 eV below the conduction-band bottom. (+1/0) lies 3.66 eV above the valence-band top and 1.94 eV below the conduction-band bottom. No negative state was found to be stable in the gap.", "Counting from the valence-band top, the study from r²SCAN's energies, in the same gap, has (+2/+1) at 3.43 eV; (+1/0) at 3.66 eV.", "At a charge of +2, it has 6 Cl at 2.68 Å. At a charge of +1, with one unpaired electron and 58% of the atoms' spin on one Cd, it has 6 Cl at 2.91 Å. At a charge of 0, it has 6 Cl at 3.08 Å.", "No run was made at a negative charge, since the search stops where PBEsol shows no level of the defect's own for more electrons, so such a state isn't ruled out.", "The charge +1 is stable by only 0.09 eV, which is within this method's error, so it may not be stable at all. HSE06 often makes so wide a gap too narrow, by a few tenths of an eV or, in the widest, by over 2 eV, so levels may lie further from one edge or both than is given, and one just inside the true gap may be missed."], "on_the_method": {"known_error": "This sort of defect wasn't checked systematically, but donors' levels deeper than 0.1 eV were 0.3 eV from measured ones on average, and anion vacancies' 0.5 eV."}}, "run_times": {"this_property": ["Our DFT code, r²SCAN single point (15 atoms, 3×3×3 k-mesh): 8 s on 4 vCPUs (AMD EPYC).", "Our DFT code, HSE06 single point (15 atoms, 16 k-points): 18 s on 16 vCPUs (AMD EPYC).", "Our DFT code, r²SCAN single point with band energies (15 atoms, 4×4×4 k-mesh, bands at 4 k-points): 8 s on 4 vCPUs (AMD EPYC).", "Our DFT code, r²SCAN DFPT Γ-point phonons, permittivity and Born charges with their ground state (15 atoms, 3×3×3 k-mesh, further k-points of its own for the field's response): 25 s on 16 vCPUs (AMD EPYC).", "pydefect, finite-size charge corrections, 9 runs: 2 to 3 s each on 4 vCPUs (AMD EPYC), summing to 24 s.", "Its runs, timed or not, include those on the perfect crystal, and the semilocal search for the defect's structures."]}}